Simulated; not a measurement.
{"material": "amorphous In₈₅Sn₁₅ oxide", "nominal_atomic_percent": {"In": 33.01, "O": 61.17, "Sn": 5.83}, "how_its_cells_were_made": "The learned potential PET-MAD-S 1.6 cooled 6 melts of about 103 atoms (starting temperature 3000 to 3500 K) at 72 to 210 K/ps, with its pressure corrected to DFT's, to 45% of their starting temperature, and then to 300 K in a few ps. VASP, in r²SCAN+rVV10 without spin, then relaxed each glass's atoms and volume at 0 K. Springs kept the hot anions from pairing. So fast a quench leaves more disorder than a real glass has, and the composition may really crystallise or unmix.", "cells": 6, "density": {"method": "The volume that VASP's r²SCAN+rVV10 gave after the learned potential's quench.", "known_error": "It was 4% from the measured density (root mean square) in 45 oxide glasses and dense films.", "g_per_cm3": 6.94}, "thermal_conductivity": {"method": "Calculated by the harmonic theory of Allen and Feldman, in r²SCAN+rVV10 without spin, by our plane-wave PAW DFT code. That relaxed each cell's atoms again at its volume, to 0.003 eV/Å, and found its force constants by perturbation theory, at 500 eV and Γ. They were interpolated to 4×4×4 wavevectors, with the long-ranged forces of the Born charges. A mode's diffusivity sums its couplings to the others by the heat flux, and we gave that sum's delta function a Gaussian's standard deviation of 0.95 to 1 meV, which is four spacings of the lower half of the modes. The modes have Bose–Einstein statistics, and the structure is frozen at every temperature. Anharmonicity, the long free paths of sound waves, any electrons' heat and a film's interfaces are left out.", "known_error": "It usually reads low, and it failed its check on films. For about 55 bulk oxide glasses at room temperature, it gave a median 0.8 of the measured value, and 0.65 to 1.1 for eight in ten. About a quarter of those were measured as diffusivities, which we multiplied by our own heat capacities. For 19 oxide and nitride films the median was 0.8 too, but that range was 0.5 to 1.6, and it predicted the changes between one laboratory's films no better than assuming none. In–Zn and In–Ga–Zn oxides read 0.45 to 0.75, and no oxide of Hf or Zr could be checked. Other temperatures are nearly unchecked, and the cold values can be much lower still, as Si₃N₄'s was at 100 K.", "numerical_tests": "In tests on three to fourteen oxide cells each, other k-points, a higher cutoff or HSE06 moved the value at 300 K by under 2%. Twice the atoms moved Al₂O₃'s by 2%, and SiO₂'s by −1 ± 8%. VASP's force constants, with our own sum, agreed within 3% in two cells.", "cautions": ["Some of these results are doubtful; see the notes after them."], "at_300_k_w_per_m_k": 0.807, "its_standard_error_over_the_cells": 0.01, "by_cell_at_300_k_w_per_m_k": {"1": 0.823, "2": 0.848, "3": 0.828, "4": 0.753, "5": 0.805, "6": 0.783}, "thermal_diffusivity_at_300_k_mm2_per_s": 0.322, "by_temperature_w_per_m_k": {"100 K": 0.446, "150 K": 0.59, "200 K": 0.691, "250 K": 0.76, "300 K": 0.807, "400 K": 0.863, "500 K": 0.893, "600 K": 0.911}, "notes_on_the_results": {"cautions": ["In cells 1, 2 and 3, the Bragg reflections are near or over our limit for a glass, so there may be some crystalline order."]}}, "minimum_thermal_conductivity": {"method": "Cahill and Pohl's formula, for comparison, with the speeds of sound from Voigt's averages of VASP's r²SCAN+rVV10 elastic constants. For those a learned potential proposed how the ions follow a strain.", "known_error": "For about 75 oxides and nitrides, the value at 300 K was a median 1.0 times the measured one, and 0.7 to 1.6 for eight in ten. Such cells' Young's moduli average about a fifth under the measured ones, so the speeds are probably a tenth low.", "longitudinal_and_transverse_speeds_km_per_s": [4.97, 2.48], "at_300_k_w_per_m_k": 0.89, "at_high_temperature_w_per_m_k": 1.0}, "thermodynamics": {"method": "Our harmonic sums over the same r²SCAN+rVV10 modes of our DFT code, at constant volume.", "known_error": "They weren't checked against measurements. They leave out anharmonicity, expansion, the glass transition and the configurational entropy.", "heat_capacity_j_per_g_k": {"100 K": 0.162, "150 K": 0.236, "200 K": 0.292, "250 K": 0.333, "300 K": 0.361, "400 K": 0.397, "500 K": 0.416, "600 K": 0.428}, "vibrational_entropy_at_300_k_j_per_k_and_mole_of_atoms": 22.1, "zero_point_energy_mev_per_atom": 61.2}, "vibrations": {"method": "Our sums over the same harmonic r²SCAN+rVV10 modes and Allen–Feldman diffusivities of our DFT code, with the cells pooled. A participation ratio is 1 where all atoms share a mode's energy equally.", "known_error": "They weren't checked against measurements. In four cells of various glasses, VASP's wavenumbers agreed within about 5 cm⁻¹ (root mean square). So small a cell describes the lowest band poorly, and overstates a localised mode's participation ratio.", "columns": ["per cent of the modes", "their mean diffusivity in mm²/s", "per cent of the conductivity at 300 K", "their mean participation ratio at Γ", "per cent of the infrared intensity at Γ, by the Born charges of every cell"], "by_wavenumber_per_cm": {"0 to 50": [2.0, 0.792, 6.2, 0.17, 0.4], "50 to 100": [9.4, 0.462, 16.9, 0.27, 1.4], "100 to 150": [12.2, 0.418, 19.5, 0.3, 2.4], "150 to 200": [9.8, 0.385, 13.9, 0.35, 4.3], "200 to 250": [8.5, 0.254, 7.8, 0.35, 5.6], "250 to 300": [7.1, 0.198, 4.8, 0.32, 10.5], "300 to 350": [6.9, 0.225, 5.0, 0.27, 12.5], "350 to 400": [6.9, 0.269, 5.6, 0.29, 16.7], "400 to 450": [6.8, 0.311, 6.0, 0.29, 17.0], "450 to 500": [7.0, 0.286, 5.2, 0.29, 11.0], "500 to 550": [6.8, 0.253, 4.1, 0.28, 6.5], "550 to 600": [6.3, 0.212, 2.9, 0.24, 4.8], "600 to 650": [5.2, 0.154, 1.6, 0.16, 3.3], "650 to 700": [3.4, 0.087, 0.5, 0.1, 2.2], "700 to 750": [1.4, 0.037, 0.1, 0.04, 1.1], "750 to 800": [0.3, 0.009, 0.0, 0.03, 0.2]}}, "dielectric_response": {"method": "Perturbation theory in r²SCAN+rVV10 by our DFT code, on a shifted 2×2×2 mesh, with the ions' part from the harmonic modes at Γ. One soft mode can dominate that part in a cell, so these are medians over every cell.", "known_error": "These weren't themselves checked against measurements. In 356 oxide cells both constants were a median 2% above those of a method in VASP, whose static constant erred by about 25% against measured oxides. That one was 1.6 to 1.8 times too high for five of nine films with much La or Zr, and only 0.4 to 0.6 of the four highest measured constants, those of Nb₂O₅, SrTa₂O₆, LaLuO₃ and a bismuth borate.", "electronic_dielectric_constant": 4.52, "static_dielectric_constant": 17.2, "mean_born_charges_e": {"In": 3.29, "O": -2.16, "Sn": 4.02}}, "notes_on_the_results": {"remarks": ["2 of the 6 melts showed Bragg peaks at first, and ended amorphous only when cooled again, faster."]}, "run_times": ["r²SCAN+rVV10 relaxation, perturbation theory with a field and Allen–Feldman sums in our DFT code, 6 runs (103 atoms): 681 to 751 s each on 16 vCPUs (AMD EPYC)."]}